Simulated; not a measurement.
{"formula": "Zr3Zn2", "space_group": "P4_2/mnm", "property": "Bader charges", "method": {"name": "r²SCAN, with Bader's analysis of the density", "program": "our DFT code", "known_error": "In our tests on over 100 crystals, our DFT code's and VASP's mean charges of an element differed by 0.01 e in the median, and by about 0.3 e at most, in perchlorates, where our DFT code's match a calculation with all the electrons."}, "notes": ["Sites are numbered by element in the order of the structure's list, and are given only where an element's atoms differ by 0.05 e or more.", "A Bader charge is not an oxidation state: in a salt it's usually smaller, and in an alloy it also counts how the atoms share the space.", "Our own script averages the atoms' charges, and gives any maximum of the density on a bond between two like atoms of a non-metal or metalloid to those atoms.", "Electrons between the atoms, as in an electride, count as an atom's unless the density has a maximum there."], "caution": "The crystal's structure or ground state is in some doubt; see the notes after the results.", "values": {"mean_charges_e": {"Zr": 0.87, "Zn": -1.3}, "charges_of_unlike_sites_e": {"Zr1": 0.7, "Zr2": 1.07, "Zr3": 0.82}, "mean_basin_volumes_Å3": {"Zr": 19.0, "Zn": 20.5}}, "structure": {"cell": {"a": 7.567, "c": 6.846}, "sites": [["Zr", "4d", 0, 0.5, 0.25], ["Zr", "4f", 0.1484, 0.1484, 0], ["Zr", "4g", 0.2946, 0.7054, 0], ["Zn", "8j", 0.379, 0.379, 0.1946]], "relaxed_in": "r²SCAN", "starting_structure": "a calculated one from the Materials Project"}, "ground_state": {"method": "r²SCAN", "program": "our DFT code", "energy_above_hull_meV_per_atom": 31, "magnetic_order": "ferromagnetic", "kind_of_order_is_decided_in_this_method": false}, "notes_on_the_results": {"notes": ["The remaining notes are on the crystal's structure and ground state.", "Another structure of this formula, one from Alexandria in space group P4/mmm, lies 17 meV per atom below the crystal.", "The magnetic order is undecided, since the lowest states are too close to rank with confidence. DFT often gives a metal weak moments that the real one lacks, so this one's may not be real."]}, "run_times": {"this_property": ["Our DFT code, r²SCAN single point with Bader charges (20 atoms, 256 k-points, spin-polarised): 67 s on 16 vCPUs (Intel Xeon)."]}}